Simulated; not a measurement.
{"formula": "Cs2LiSrBr5", "space_group": "Cmc2_1", "property": "spin–orbit splittings at the band edges", "method": {"name": "r²SCAN with spin–orbit coupling", "program": "dft", "known_error": "In our tests on 11 semiconductors with no atom heavier than tellurium, r²SCAN's split-off energies were typically 5% under the measured ones (in Carrier and Wei, arXiv:cond-mat/0403409), while its gaps are usually too narrow, and its spin splittings have had only one test against measurement (Sakano et al., arXiv:1205.3005)."}, "notes": ["The bands, and so the gap, were made self-consistent with spin–orbit coupling, with no atom moved.", "The remaining notes are on the crystal's structure and ground state.", "The gap of a halide in r²SCAN+rVV10 is typically 25 to 35% too narrow, by our tests."], "values": {"r²SCAN_gap_without_the_coupling_eV": 4.96, "r²SCAN_gap_with_the_coupling_eV": 4.83, "valence_top_at": "Γ", "conduction_bottom_at": "Γ", "valence_spin_splitting_meV": 1, "valence_spin_splitting_coefficient_α_eV_Å": 0.06, "conduction_spin_splitting_meV": 0, "conduction_spin_splitting_coefficient_α_eV_Å": "under 0.05"}, "structure": {"cell": {"a": 4.613, "b": 19.676, "c": 14.626}, "sites": [["Cs", "4a", 0, 0.1111, 0], ["Cs", "4a", 0, 0.1315, 0.3562], ["Li", "4a", 0, 0.4551, 0.2603], ["Sr", "4a", 0, 0.1917, 0.6641], ["Br", "4a", 0, 0.037, 0.6791], ["Br", "4a", 0, 0.2989, 0.0277], ["Br", "4a", 0, 0.3208, 0.3047], ["Br", "4a", 0, 0.3425, 0.6762], ["Br", "4a", 0, 0.5059, 0.4119]], "relaxed_in": "r²SCAN+rVV10", "starting_structure": "a calculated one from the Alexandria database"}, "ground_state": {"method": "r²SCAN+rVV10", "program": "dft", "energy_above_hull_meV_per_atom": 26, "magnetic_order": "none"}, "notes_on_the_results": {"notes": ["Without the coupling, neither edge is a threefold level that lies clear of the other bands, so no split-off energy is given.", "Spins at the valence edge: the band's two branches lie within 1 meV of each other. Near Γ they part by 2αk, with a linear coefficient α of 0.06 eV Å along [1 0 0] and next to nothing across it. The spins keep mostly to one axis, along [0 1 0]. Their component along it makes up 92% of their squared length, with each direction of k weighted by its splitting squared. But the spin–orbit field that splits the branches keeps less to one axis than the spins do, since they follow it more fully along some axes than along others. The field's share, which is the largest α² over the sum of α² along α's three principal axes, is 87%, and counts as the overall share.", "Spins at the conduction edge: the band's two branches lie within 1 meV of each other. Near Γ they have no splitting that is linear in k, or one with a coefficient under 0.05 eV Å."]}, "run_times": {"this_property": ["r²SCAN single point (18 atoms, 20 k-points): 23 s on 4 vCPUs (Intel Xeon).", "r²SCAN single point (18 atoms, 81 k-points): 14 s on 16 vCPUs (Intel Xeon).", "r²SCAN single point with band energies (18 atoms, 20 k-points, bands at 28 k-points): 35 s on 16 vCPUs (AMD EPYC).", "r²SCAN single point with band energies (18 atoms, 20 k-points, bands at 4 k-points): 31 s on 4 vCPUs (Intel Xeon).", "r²SCAN+SOC single point with band energies (18 atoms, 20 k-points, with a search for the band edges): 16 min on 16 vCPUs (Intel Xeon).", "Together these used 4.5 vCPU-hours."]}}